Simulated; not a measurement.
{"formula": "MgIrPtAl", "space_group": "F-43m", "property": "orbital make-up of the electronic states", "method": {"name": "r²SCAN, with Löwdin's projections of the states", "program": "our DFT code", "known_error": "In our tests on 61 crystals, our DFT code and VASP agreed within 0.05 eV on a centre and 1 point on a share nine times in ten, but another choice of orbitals often changes a share by 10 to 60% of itself, and typically moves a centre by 0.1 eV, or by 0.3 for an early metal's d and 0.7 for a metal's p."}, "notes": ["Our DFT code projects the states on free atoms' orbitals, made orthogonal by Löwdin's method, and our own script averages over energy, so counts and shares are approximate.", "A shell's centre is the mean energy of the middle 80% of its filled states, over all its element's atoms, and its marks are the means around their 10% and 90% points. Its count includes its share of the bonds, so a formally empty shell has one too.", "Energies are from the Fermi level, and states are counted down to −12 eV, or −17 for Al 3p. A shell may have gaps between its marks, so its centre is a mean and needn't be a level. Weight in a distant band can pull a mark far out, and the centre too.", "Densities of states are of both spins, and are converged to about 5%, except beside narrow peaks and in dips. Those at the Fermi level are averaged over about 0.1 eV, so beside a steep edge they take in its tail.", "The rest of the states lies in shells that aren't named, such as most elements' outer s, or in no orbital, as between the atoms. Most metals' empty p shells aren't projected on, so their neighbours' counts and shares take in part of that weight.", "These states are calculated without spin–orbit coupling, which would split Ir 5d and Pt 5d."], "values": {"filled_shells": {"Ir 5d": {"electrons_per_atom": 8.4, "centre_eV": -3.25, "lower_mark_eV": -5.7, "upper_mark_eV": -1.8}, "Pt 5d": {"electrons_per_atom": 9.2, "centre_eV": -4.47, "lower_mark_eV": -6.2, "upper_mark_eV": -2.4}, "Al 3p": {"electrons_per_atom": 2.5, "centre_eV": -4.79, "lower_mark_eV": -7.8, "upper_mark_eV": -1.6}}, "states_at_the_fermi_level_per_eV_per_atom": 0.34, "mean_states_per_eV_per_atom_in_ranges_from_the_fermi_level": {"−1.5 to 0 eV": 0.2, "−0.3 to 0 eV": 0.21, "0 to 0.3 eV": 0.45, "0 to 1.5 eV": 0.37}, "shares_at_the_fermi_level_percent": {"Ir 5d": 35, "Pt 5d": 28, "Al 3p": 18, "the rest": 19}, "states_at_the_fermi_level_per_eV_per_atom_of_its_element": {"Ir 5d": 0.48, "Pt 5d": 0.38, "Al 3p": 0.24}}, "structure": {"cell": {"a": 6.106}, "sites": [["Mg", "4a", 0, 0, 0], ["Ir", "4c", 0.25, 0.25, 0.25], ["Pt", "4d", 0.75, 0.75, 0.75], ["Al", "4b", 0.5, 0.5, 0.5]], "relaxed_in": "r²SCAN", "starting_structure": "a calculated one from the Alexandria database"}, "ground_state": {"method": "r²SCAN", "program": "our DFT code", "energy_above_hull_meV_per_atom": 102, "magnetic_order": "none"}, "notes_on_the_results": {"notes": ["Within 1.5 eV of the Fermi level the density of states, per eV and atom and averaged over about 0.1 eV, is highest (0.49) at +0.35 eV. Within 1.5 eV of the Fermi level it is lowest (0.11) at −0.45 eV."]}, "run_times": {"this_property": ["Our DFT code, r²SCAN single point with density of states (4 atoms, 10×10×10 k-mesh, 19×19×19 k-mesh for the density of states): 18 s on 4 vCPUs (AMD EPYC)."]}}